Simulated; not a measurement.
{"property": "migration barrier, by several methods", "host": "CdTe", "host_structure": "zinc-blende", "defect": "interstitial N", "charge": 1, "unpaired_electrons": 2, "definition": "The highest point of the lowest path that was found on which the guest can travel without end in at least one direction, counted from the defect's lowest form (a form is a relaxed local minimum), at a fixed charge and spin. As for diffusion in equilibrium, the path needn't pass through that form, though a guest that starts there has to get out of it first. The guest may take a host atom's site while that atom stays beside it (within 3.3 Å for the lowest form, unless the path has a lower one, and about 4.7 Å on the way, or 0.3 Å more in the larger cell). It leaves out the energy to form the defect, and any trapping at others. That path is r²SCAN's, for travel in all three dimensions. A rough first look in r²SCAN tried the charges +3, +1, 0 and −1. This one was taken as the lowest of those over part of the gap. It needn't be the stable one at a given Fermi level.", "in_every_method": "The structures are r²SCAN's, in fixed supercells on the host's r²SCAN lattice, and the other methods' values are at those. A method shares the doubts of those that it builds on. There is no zero-point, thermal or spin–orbit term, and the two functionals have no added dispersion term. The number of unpaired electrons is held. A charged cell has a uniform background, and no correction, which would nearly cancel in a barrier.", "check_against_measurements": "Only the two functionals were set against measurements of anything like this defect. The search can miss a lower form or path, which no later method would mend, and a measured barrier can include trapping or be along a harder direction.", "methods": [{"method": "r²SCAN", "program": "dft", "how": "Plane-wave PAW DFT, on the host's r²SCAN lattice, with the supercell fixed and all atoms free. Forms were relaxed from many starts and joined by climbing-image elastic bands, in r²SCAN at 420 eV, in 64 sites with 2×2×2 k-points. The search then went on from its low forms and hops in 128 sites with one mean-value k-point. In all it took 163 relaxations and 104 bands in r²SCAN. r²SCAN's barrier is from single points on the deciding structures, at 520 eV with 2×2×2 k-points. Those runs were made earlier, and aren't among the times below.", "known_error": "It missed 10 loosely measured barriers of interstitials, most in nitrides, by 0.43 eV on average (at worst 1.15 too low).", "barrier_eV": 0.92}, {"method": "HSE06", "program": "dft", "how": "r²SCAN's value, plus the change from r²SCAN to HSE06 in self-consistent single points, in 64 sites at 520 eV with 2×2×2 k-points.", "known_error": "With its own structures it did about as well as r²SCAN on those.", "barrier_eV": 0.91}, {"method": "RPA+ on r²SCAN's orbitals", "program": "dft", "how": "r²SCAN's value, plus the change from r²SCAN to exact exchange with random-phase correlation and a local short-range correction, evaluated once on r²SCAN's orbitals. That is for the whole cell of 64 sites at 500 eV, without the cores' correlation, at the one k-point (½, ½, 0).", "known_error": "It wasn't checked on this sort of defect, and was no nearer than r²SCAN to other guests' measured barriers. Another k-point moved its change by up to 0.24 eV in a test with a small gap, and by 0.03 or less in four others.", "barrier_eV": 0.97, "each_run_with_its_scf": ["92.1 minutes on 60 vCPUs, with 56 GiB", "92.2 minutes on 60 vCPUs, with 56 GiB"]}, {"method": "RPA+ on HSE06's orbitals", "program": "dft", "how": "HSE06's value, plus the change from HSE06 to exact exchange with random-phase correlation and a local short-range correction, evaluated once on HSE06's orbitals. That is for the whole cell of 64 sites at 500 eV, without the cores' correlation, at the one k-point (½, ½, 0).", "known_error": "It wasn't checked on this sort of defect, and was no nearer than r²SCAN to other guests' measured barriers. Other k-points moved its change by up to 0.05 eV in five hops in Si and Ge.", "barrier_eV": 0.98, "each_run_with_its_scf": ["66.5 minutes on 60 vCPUs, with 70 GiB", "120.2 minutes on 60 vCPUs, with 70 GiB"]}, {"method": "CCSD(T) embedded in RPA+", "program": "dft", "how": "The value in RPA+ on HSE06's orbitals, plus the change when coupled cluster with singles, doubles and perturbative triples replaces it for a region around the defect, in the same cell and at the same k-point. It keeps about 8 to 11 virtual natural orbitals for each occupied one, with an MP2 correction for more. The rest of the crystal stays in RPA+.", "known_error": "It wasn't checked on this sort of defect, and was no nearer than r²SCAN to other guests' measured barriers. A larger region or more virtual orbitals moved it by up to 0.03 eV in five simple closed-shell hops.", "why_null": "It wasn't run, since a region of whole shells, with all the nearest neighbours of the atoms that change, would have over about 33 occupied orbitals, the limit that was set for these machines' memory.", "barrier_eV": null}], "structures": {"about": "r²SCAN's places in the smaller cell, in Å, of the atoms near the change, at the minimum and then at the saddle, where like atoms are paired by nearness. The saddle needn't lie beside the minimum, so the arrows needn't show a single hop, and an atom's periodic image may be nearer to the guest than the place that is shown.", "unit_cell_ang": [[6.557, 0.0, 0.0], [0.0, 6.557, 0.0], [0.0, 0.0, 6.557]], "supercell_ang": [[0.0, 0.0, 13.115], [13.115, 0.0, 0.0], [0.0, 13.115, 0.0]], "atoms": ["N 0.00 0.00 0.00 → 1.63 -0.53 -0.48", "Cd -1.99 3.08 -1.98 → -1.53 2.64 -1.62", "Cd 1.52 -0.78 -1.53 → 1.63 -0.53 -2.66", "Te 0.00 1.94 0.00 → 0.15 0.96 0.17", "Te 3.31 -2.22 0.07 → 3.12 -2.02 0.17", "Cd -1.53 -0.77 1.53 → -1.68 -0.62 1.75", "Te -0.07 -2.22 -3.32 → -0.17 -2.34 -3.56", "Te 3.14 1.02 -3.14 → 3.44 1.27 -3.56", "Te -3.33 1.07 -3.32 → -3.25 1.09 -3.26", "Te -3.35 4.47 0.02 → -3.24 4.34 -0.06", "Te 0.02 4.47 -3.34 → 0.02 4.36 -3.26", "Cd 1.98 3.09 1.99 → 1.72 2.78 1.75"]}, "run_times": ["r²SCAN single point, in the DFT code, 2 runs (65 atoms): 121 to 128 s each on 16 vCPUs (AMD EPYC).", "HSE06 single point, in the DFT code, 2 runs (65 atoms): 939 to 1,023 s each on 16 vCPUs (AMD EPYC).", "RPA+ single point on r²SCAN's orbitals, in the DFT code, 2 runs (65 atoms): 5,526 to 5,532 s each on 60 vCPUs (AMD EPYC, Intel Xeon).", "RPA+ single point on HSE06's orbitals, in the DFT code, 2 runs (65 atoms): 3,988 to 7,211 s each on 60 vCPUs (AMD EPYC, Intel Xeon)."]}